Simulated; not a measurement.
{"film": "CoSi", "face": "CoSi(100)", "precursor": "CoH(PF3)4", "co_reactants": ["SiH3CH3"], "about": "A calculated cycle of thermal atomic layer deposition (ALD), in growth on one face of the film itself, so it says nothing of nucleation on another material. Its values are calculated, and use a measurement only where they say so. The precursor and the process may never have been tried, and volatility wasn't calculated. * marks an adsorbed species, (g) a gas and (s) a solid. Formulas show which atoms are joined, and no multiple bonds.", "caveat": "In rev-vdW-DF2's tests of this slab with Cl, CO and an adatom, a finer k-mesh than the energies' moved an energy of adsorption by up to 0.008 eV (0.5%), a wider cell (where the site was the same) by 0.005 eV (0.3%), and more held layers by 0.01 eV (0.7%), where the percentages are of those energies' mean size. The clean slab has no moment in rev-vdW-DF2, but r²SCAN+rVV10 has a magnetic state that is 20 meV an atom lower, which isn't used.", "series": ["Thermal ALD on CoSi(100) with SiH3CH3, in which the metal's precursor changes", "Thermal ALD on CoSi(100) from CoH(PF3)4, in which the co-reactant changes", "Thermal ALD from CoH(PF3)4 and SiH3CH3, in which the film or its face changes"], "conditions": "CoH(PF3)4 at 10 Pa for 2 s, then SiH3CH3 at 100 Pa for 10 s, each followed by 5 s in vacuum.", "method": {"slab": "The slab was cut from the crystal at rev-vdW-DF2's lattice (a = 4.419 Å), and is 7.5 Å thick, with its lowest 50% of atoms held and Co and Si outermost. In rev-vdW-DF2 it had the lowest surface energy, by only 1 to 3%, of 29 endings of 6 low-index faces that aren't polar, each in its smallest cell, at chemical potentials midway between those of the film's equilibria with its two neighbouring solids.", "dft": "Plane-wave PAW DFT in our DFT code. Each adsorbed fragment and each step was calculated alone on a slab about 11 to 14 Å wide. Learned potentials proposed poses and paths, and rev-vdW-DF2 gave the structures and the adsorbates' harmonic vibrations. r²SCAN+rVV10, optB88-vdW and RPBE are single points on those. optB88-vdW is close kin to rev-vdW-DF2, so their agreement shows little. RPBE has no dispersion, and can leave a molecule unbound on those structures, which acts as a false barrier to its landing, so its kinetics means little for bulky precursors. r²SCAN+rVV10 would make this slab a magnet, so for states with a moment it ran without spin, and rev-vdW-DF2's change with spin was added. ", "network": "The steps were listed by rule: the loss of each ligand, the scissions of small fragments, chosen transfers of H and of ligands, and the ways to volatile products. A step outside that list may be faster. A metal complex or silane that any of our cycles doses is taken only in the pose in which it lands, even where a step makes it on the face. Some have a form that is lower by 0.2 to about 2 eV, so such a step can be far too slow. No step here joins C* to C2*, which can matter. ", "rates": "Harmonic transition-state theory, on the adsorbates' own modes less a saddle's lowest, with those under 50 cm⁻¹ raised to that, and ideal gases with their full entropy. There's no tunnelling, and equivalent paths count once. Diffusion and a molecule's landing in its adsorbed state are assumed to have no barrier. An atom joins or leaves a solid, with no barrier, as a bare adatom. On a flat face a lone one usually lies well above the solid, so the last ligand may leave more easily at a real step or island. A metal atom can also do so with one of the face's O, as at a kink, and in a further run with one halogen. Either can give etching, which may or may not be real. Where DFT's layers of a compound film's own elements, or of Al or Zn, gather into islands, atoms also pass straight between those and the solids, which can speed etching as well as growth, though a step's values are a lone adatom's. Other atoms first have to leave theirs.", "simulation": "Our own mean-field rate equations, with 15 sites a nm² and nothing fitted to measurements, ran from the clean face for up to 100 cycles. Residues can go on building up for thousands, so even a growth that isn't marked as still changing may later fall, or stop. By-products never return, one with a metal, Si or B but no C or H leaves no faster than its vapour pressure in that functional allows (where it isn't also a reactant, and the calculated solids and 100 Pa of O2 can make it up; RPBE's is often many powers of ten above the others', and can give false etching), and the face keeps its structure. In a cycle, residues stay on top and block the face, and a solid that their chemical potentials favour is only noted. The precursor was also run by itself, on the steps that all its cycles on this face share, and once more with its metal's carbides, nitrides, oxides and phosphides free to grow and one atomic layer of the film within reach. Any carbon of its own can also become graphite, with no barrier, in a third such run, and in no other. In those three its own O, and its N except on a nitride, are crowded as its other fragments are. No other solid has a surface of its own, so the model can miss the growth of an oxide that ends a real window. The cycles ended sooner only where they repeated exactly, or were very slow to integrate. Any others are marked as still changing if their deposit varied by over 5% plus 0.005 atoms a nm² in the last 30, unless they swing. A swing's mean can depend on the time steps. The metal and each calculated compound of the film's two elements can grow, with no barrier to nucleation or to mixing, though a bare metal atom reaches a compound only through its pure solid, and one atomic layer of the earlier film can react in each cycle, or in the whole of a reactant's run by itself. Many windows rest on that depth. Si or B that nothing takes up stays adsorbed, so its dose limits itself by assumption. Bare foreign adatoms that are under 1e-20 a site name no solid, unless the face also holds islands of them, or bare carbon chains.", "crowding": "A fragment's binding weakens as in DFT's layers of it, or of one with the same two or more atoms other than H, and steeply beyond the densest, which a small cell can make too sharp for a large ligand. Any other, and NH3, is raised by the layer's spreading pressure times its van der Waals footprint, and if it's volatile by at most its binding. Any attraction in DFT's layers is left out, unless single atoms gather into islands. A gas with a calculated vapour pressure counts as volatile above 1e-4 Pa, a sharp switch that can itself start or stop the growth. Only this cycle's own layers lend their curves, so another cycle on this face may crowd the same fragment differently. A molecule that may lie on top of the layer takes almost no room, so one that evaporates slowly can pile up past a layer. A metal complex's saddle is raised as its reactants are, and any other by the mean of its two sides. There are no hydrogen bonds between unlike species, so NH3 and H2O are hindered too much. In 5678 of our rev-vdW-DF2 calculations of a fragment or a saddle in a layer of another, made after this rule was chosen, the mean rise was 0.52 eV, and 0.80 eV by this rule, whose mean error was 0.50 eV (77% of the rises' mean size). 40% of those layers were of O, CO, Cl or F, and 75% on pure metals. A full layer can jam, since a step's products need their whole size in it, which can give a false lack of growth. Growth can be very sensitive to those sizes: making one residue 7% smaller cut one cycle's a hundredfold, and giving fragments that differ only in H their own sizes, in place of one, moved some onsets by over 200 K, in several functionals alike. The model also assumes that H crowds only H, that bare metal atoms crowd only each other, that a co-reactant's own O, N, halogen, Si, B, Al or Zn species crowd only each other (but for O beside a halide or oxide precursor), and that all the rest crowd each other. In DFT's layers those groups do crowd each other. The assumption stands in for a real layer's defects and for reactions on top of it, so the groups' amounts can add up to more than a real face holds. One further run has a single group."}, "checks_against_measurements": ["This model missed our pass mark against published processes (70% of each outcome right, and temperatures within 50 K, better than guessing their median and 75% in order). So did an earlier version, whose cases guided its changes. It ran at its own doses, on flat faces, and is fitted to no case, but wasn't built blind to any. Growth counted, self-limited or not, at any temperature that the paper tried, unless one foreign solid stayed favoured. The figures are rev-vdW-DF2's. Its new cases are too few for a pass. Of 6 processes that grew the metal, it grew it in 3, but all of those are just old cases with one more dose. In 6 that grew an oxide or a nitride, it grew no metal, but nothing else either. For 7 precursors, its temperatures of decomposition were a mean 219 K from the published ones (42% of the absolute temperature; +162 K with its sign), or 120 K (23%; +40 K) if their carbon can become graphite, against 85 K for guessing their median. Many of the published ones are only upper bounds, and one is disputed. On the old cases, which are no test of the changes, it grew the metal in 19 of the 24 that did (RPBE in 4, and rev-vdW-DF2 in 2 if every adsorbate crowds every other), and wrongly in 3 of the 11 that didn't. It was off by 78 K (16%; +58 K) in 18 lowest reported temperatures of growth, against 47 K for guessing, and by 267 K (50%; +255 K) in 8 of decomposition, or 126 K (24%; +37 K) with graphite, against 86 K. Temperatures outside 50 to 650 °C count as those ends, and without graphite 9 of the 15 precursors didn't decompose below 650 °C. Most of the processes that grew the metal burn the ligands of Ru, Rh or Ir, and none confirms the model's growth from a chloride, or of a silicide or an aluminide.", "Against the tabulated enthalpies of 26 whole reactions of 12 precursors (halides, carbonyls and RuO₄), for each molecule of precursor, the mean absolute error was 1.57 eV (47% of the mean size) in rev-vdW-DF2, 1.59 (47%) in r²SCAN+rVV10, 1.94 (57%) in optB88-vdW and 1.76 (52%) in RPBE. Every one was too far uphill in every method, so the methods' spread doesn't show this error. VASP repeated three of them in all but RPBE, and was a further 0.05 to 0.36 eV uphill (2% to 13% of the error). In rev-vdW-DF2, 93 differences between them of over 0.3 eV (5.1 on average) were 15% off, and 95% had the right sign. So rev-vdW-DF2 missed our pass mark (0.5 eV and 15%). For 3 that burn two precursors' ligands, the mean absolute error was 5.53 eV (8.9% of the mean size) in rev-vdW-DF2, 4.46 (7.1%) in r²SCAN+rVV10, 5.67 (9.1%) in optB88-vdW and 4.88 (7.8%) in RPBE. So rev-vdW-DF2 missed our pass mark (the same).", "Against 15 barriers of small molecules on Ru, Rh, Ir and NiAl, derived from measurements (three are those of functionals that match molecular beams, one of them RPBE), the mean absolute error was 0.41 eV (46% of the mean size) in rev-vdW-DF2, 0.50 (55%) in r²SCAN+rVV10, 0.35 (39%) in optB88-vdW and 0.16 (18%) in RPBE. On average rev-vdW-DF2 put the 7 from the gas 0.56 eV (77%) too low, the 5 splittings on the surface 0.29 eV (31%) too low and the 3 recombinations 0.28 eV (22%) too high. In rev-vdW-DF2, 29 differences between them of over 0.2 eV (0.87 on average) were 58% off, and 86% had the right sign. So rev-vdW-DF2 missed our pass mark (0.2 eV and 25%, with differences under 50% off and 85% right in sign). RPBE met it. Trends between faces are barely tested. No measured case had a halogen, a precursor or a large ligand, or was on Mo or a silicide.", "Against 9 binding energies of H, O and small molecules on Ru, Rh and Ir, derived from measurements, the mean absolute error was 0.33 eV (29% of the mean size) in rev-vdW-DF2, 0.49 (43%) in r²SCAN+rVV10, 0.33 (29%) in optB88-vdW and 0.29 (25%) in RPBE. In rev-vdW-DF2, all of them were too strong. RPBE's error is mostly that of NH₃ and two alkanes, which it binds too weakly or not at all. In rev-vdW-DF2, 7 differences between them of over 0.2 eV (0.61 on average) were 25% off, and 100% had the right sign. So rev-vdW-DF2 missed our pass mark (0.2 eV and 25%, with differences under 50% off and 85% right in sign). Trends between faces are barely tested. No measured case had a halogen, a precursor or a large ligand, or was on Mo or a compound."], "this_network": {"fragments": 60, "steps": {"with a saddle": 76, "with no saddle on their lowest proposed path": 7, "with an estimated top": 2, "dropped, since a fragment of theirs falls apart by itself": 1}, "layers": 14}, "how_steps_are_given": "Each functional's list is the reaction energy and the barrier (electronic, in eV), and log10 of the rate constant per second at 200, 300 and 400 °C. All are for the bare face, and count from reactants that lie apart, so crowding changes them. A rate is the constant times each reactant's coverage, and a landing's is for one site at its dose's pressure. The bonds and the prefactor are rev-vdW-DF2's, and the prefactor goes with the electronic barrier at 300 °C. The lists of fastest steps rank only scissions, chosen transfers and desorption, and not additions or most other reverse steps, which may be faster.", "cycle": {"simulation": "rev-vdW-DF2's at 400 °C", "outcome": "no growth of CoSi, with solid SiC favoured", "route": "A closed route for one unit of film, which doesn't run at any useful rate. It's pieced together from the commonest steps in any of that simulation's cycles, with a preference for taking up a co-reactant and for ordinary by-products.", "net": {"reaction": "CoH(PF3)4(g) + SiH3CH3(g) → CoSi(s) + 4 PF3(g) + 1/2 C2H4(g) + 5/2 H2(g)", "electronic energy, and free energy at 200, 300 and 400 °C with each gas at 1 bar, in eV": {"rev-vdW-DF2": [1.63, -2.16, -2.86, -3.55], "r²SCAN+rVV10": [2.7, -1.1, -1.79, -2.49], "optB88-vdW": [1.81, -1.99, -2.69, -3.38], "RPBE": [1.22, -2.58, -3.27, -3.97]}, "agreement": "The functionals agree on the sign at 300 °C, where they differ by up to 1.48 eV, or 56% of its mean size.", "by_other_methods": {"about": "Enthalpy at 298 K, partly from measurement. The gases and the solid's free atoms are in each method, in Gaussians, with rev-vdW-DF2's vibrations. The atoms condense by their elements' measured enthalpies of sublimation (CRC Handbook, 2000), and a compound forms from its elements in rev-vdW-DF2. It has no spin–orbit coupling, whose lowering of a heavy atom would put deposition further downhill. No rate or simulation uses it. Against the tabulated enthalpies of 12 reductions of gaseous halides and oxides by H₂, the mean absolute error was 0.46 eV (20% of the mean size) in ωB97M-V, 0.55 (23%) in ωB97M(2) and 0.35 (15%) in CCSD(T). So ωB97M-V missed our pass mark (0.5 eV and 15%). On the 26 reactions by which the slabs' methods were checked, the mean absolute error was 0.72 eV (21% of the mean size) in ωB97M-V, 0.85 (25%) in ωB97M(2) and 0.32 (9.4%) in CCSD(T). On the 3 that burn ligands, the mean absolute error was 1.68 eV (2.7% of the mean size) in ωB97M-V, 1.68 (2.7%) in ωB97M(2) and 0.32 (2.1%) in CCSD(T) (on the 1 that gave a value). No scored case had Rh or Ir. The double hybrid ωB97M(2) can break down on Ni and Co complexes: it gives 4.0 eV for Ni(CO)4 → Ni + 4 CO, over twice CCSD(T)'s 1.9. No scored case had Co.", "enthalpy_at_25_°C_eV": {"ωB97M-V": 0.35, "ωB97M(2)": 3.59}}}, "doses": [{"dose": "CoH(PF3)4", "sum": "CoH(PF3)4(g) + Si* → CoSi(s) + 4 PF3(g) + 1/2 H2(g)", "steps": [{"step": "CoH(PF3)4(g) → CoH(PF3)4*", "rev-vdW-DF2": [-0.72, 0.0, 3.6, 3.6, 3.5], "r²SCAN+rVV10": [-0.84, 0.0, 3.6, 3.6, 3.5], "optB88-vdW": [-0.95, 0.0, 3.6, 3.6, 3.5], "RPBE": [0.58, 0.58, -7.4, -6.2, -5.3]}, {"step": "CoH(PF3)4* → Co(PF3)4* + H*", "note": "Its lowest proposed path had no saddle. Any further barrier is the height of a pose on that path over the lowest one.", "rev-vdW-DF2": [-0.1, 0.28, 10.2, 10.8, 11.2], "r²SCAN+rVV10": [-0.19, 0.32, 9.7, 10.4, 10.9], "optB88-vdW": [-0.12, 0.26, 10.4, 11.0, 11.4], "RPBE": [0.02, 0.27, 10.2, 10.8, 11.3], "log10_prefactor": 13.2}, {"step": "Co(PF3)4* → Co(PF3)3* + PF3*", "note": "Its top isn't a converged saddle, but is held where a learned potential's was.", "rev-vdW-DF2": [-2.46, 0.22, 8.8, 9.2, 9.5], "r²SCAN+rVV10": [-2.76, 0.1, 10.0, 10.2, 10.4], "optB88-vdW": [-2.27, 0.28, 8.1, 8.7, 9.0], "RPBE": [-1.92, 0.64, 4.3, 5.5, 6.3], "log10_prefactor": 11.1}, {"step": "Co(PF3)3* → Co(PF3)2* + PF3*", "note": "Its lowest proposed path had no saddle. Any further barrier is the height of a pose on that path over the lowest one.", "rev-vdW-DF2": [-1.13, 0.13, 11.2, 11.5, 11.6], "r²SCAN+rVV10": [-1.2, 0.28, 9.7, 10.2, 10.6], "optB88-vdW": [-1.08, 11.2, 11.4, 11.6], "RPBE": [-1.4, 0.0, 12.6, 12.6, 12.6], "log10_prefactor": 12.6}, {"step": "Co(PF3)2* → Co(PF3)* + PF3*", "note": "Its lowest proposed path had no saddle. Any further barrier is the height of a pose on that path over the lowest one.", "rev-vdW-DF2": [-0.04, 0.02, 12.1, 12.1, 12.1], "r²SCAN+rVV10": [0.04, 0.15, 10.6, 10.9, 11.1], "optB88-vdW": [-0.04, 0.0, 12.4, 12.4, 12.4], "RPBE": [-0.11, 0.0, 12.7, 12.6, 12.6], "log10_prefactor": 12.3}, {"step": "Co(PF3)* → Co* + PF3*", "rev-vdW-DF2": [0.03, 0.45, 8.0, 8.8, 9.4], "r²SCAN+rVV10": [0.13, 5.8, 7.0, 7.9], "optB88-vdW": [0.01, 0.42, 8.4, 9.1, 9.7], "RPBE": [-0.07, 0.28, 9.8, 10.3, 10.7], "bonds_at_the_saddle": "Co–P 3.86 Å", "log10_prefactor": 12.8}, {"step": "PF3* → PF3(g)", "times": "4", "rev-vdW-DF2": [1.85, 1.85, -2.2, 1.0, 3.3], "r²SCAN+rVV10": [2.22, 2.22, -6.1, -2.2, 0.5], "optB88-vdW": [1.84, 1.84, -2.1, 1.1, 3.3], "RPBE": [1.29, 1.29, 3.8, 6.0, 7.5], "log10_prefactor": 17.3}, {"step": "2 H* → H2*", "times": "1/2", "rev-vdW-DF2": [-0.21, 0.22, 11.6, 12.0, 12.3], "r²SCAN+rVV10": [-0.26, 0.16, 12.2, 12.5, 12.7], "optB88-vdW": [-0.2, 0.26, 11.1, 11.6, 11.9], "RPBE": [-0.21, 0.26, 11.1, 11.6, 11.9], "bonds_at_the_saddle": "H–H 1.97 Å", "log10_prefactor": 13.9}, {"step": "H2* → H2(g)", "times": "1/2", "rev-vdW-DF2": [8.5, 9.6, 10.3], "r²SCAN+rVV10": [0.83, 0.83, 6.6, 8.0, 9.0], "optB88-vdW": [0.59, 0.59, 9.2, 10.2, 10.8], "RPBE": [0.44, 0.44, 10.8, 11.5, 11.9], "log10_prefactor": 15.3}, {"step": "Co* → Co(s)", "note": "r²SCAN+rVV10's energy is left out, since the adatom's borrowed change with spin wouldn't cancel against the solid's own. That functional's simulation still uses it.", "reaction_energy_eV": {"rev-vdW-DF2": -1.12, "optB88-vdW": -1.08, "RPBE": -0.96}}, {"step": "Co(s) + Si* → CoSi(s)", "reaction_energy_eV": {"rev-vdW-DF2": -1.09, "r²SCAN+rVV10": -0.94, "optB88-vdW": -1.0, "RPBE": -1.05}}]}, {"dose": "SiH3CH3", "sum": "SiH3CH3(g) → 1/2 C2H4(g) + 2 H2(g) + Si*", "steps": [{"step": "SiH3CH3(g) → SiH3CH3*", "rev-vdW-DF2": [-1.22, 0.0, 5.1, 5.0, 5.0], "r²SCAN+rVV10": [-1.47, 0.0, 5.1, 5.0, 5.0], "optB88-vdW": [-1.11, 0.0, 5.1, 5.0, 5.0], "RPBE": [-0.52, 0.0, 5.1, 5.0, 5.0]}, {"step": "SiH3CH3* → SiH2CH3* + H*, with no saddle by assumption", "note": "Many starts of SiH3CH3* fell apart as they relaxed on the learned potential PET-MAD, so the simulation lets it split and rejoin with no saddle, beside any path that has one. DFT didn't test that.", "reaction_energy_eV": {"rev-vdW-DF2": -0.27, "r²SCAN+rVV10": -0.32, "optB88-vdW": -0.18, "RPBE": -0.16}}, {"step": "SiH2CH3* → SiHCH3* + H*", "rev-vdW-DF2": [-0.05, 0.13, 12.2, 12.4, 12.5], "r²SCAN+rVV10": [-0.12, 0.08, 12.7, 12.8, 12.8], "optB88-vdW": [0.0, 0.18, 11.7, 11.9, 12.1], "RPBE": [-0.06, 0.09, 12.6, 12.7, 12.8], "bonds_at_the_saddle": "Si–H 2.21 Å", "log10_prefactor": 13.5}, {"step": "SiHCH3* → SiCH3* + H*", "rev-vdW-DF2": [0.29, 0.29, 10.3, 10.9, 11.4], "r²SCAN+rVV10": [0.37, 0.37, 9.5, 10.2, 10.8], "optB88-vdW": [0.29, 0.29, 10.4, 11.0, 11.4], "RPBE": [0.28, 0.28, 10.5, 11.1, 11.5], "bonds_at_the_saddle": "Si–H 2.55 Å", "log10_prefactor": 13.5}, {"step": "SiCH3* → CH3* + Si*", "rev-vdW-DF2": [0.19, 0.9, 3.4, 5.0, 6.1], "r²SCAN+rVV10": [0.23, 1.08, 1.5, 3.4, 4.8], "optB88-vdW": [0.2, 0.88, 3.6, 5.2, 6.3], "RPBE": [0.33, 1.01, 2.2, 4.1, 5.3], "bonds_at_the_saddle": "C–Si 2.40 Å", "log10_prefactor": 13.0}, {"step": "CH3* → CH2* + H*", "rev-vdW-DF2": [0.46, 0.5, 8.5, 9.3, 9.9], "r²SCAN+rVV10": [0.53, 0.57, 7.9, 8.8, 9.4], "optB88-vdW": [0.46, 0.53, 8.2, 9.1, 9.7], "RPBE": [0.51, 0.57, 7.9, 8.8, 9.4], "bonds_at_the_saddle": "C–H 1.79 Å", "log10_prefactor": 13.8}, {"step": "2 CH2* → C2H4*", "times": "1/2", "rev-vdW-DF2": [-0.65, 0.44, 8.0, 8.8, 9.4], "r²SCAN+rVV10": [-0.63, 0.47, 7.7, 8.6, 9.2], "optB88-vdW": [-0.61, 0.5, 7.3, 8.3, 9.0], "RPBE": [-0.7, 0.47, 7.6, 8.5, 9.2], "bonds_at_the_saddle": "C–C 2.05 Å", "log10_prefactor": 12.7}, {"step": "C2H4* → C2H4(g)", "times": "1/2", "rev-vdW-DF2": [1.32, 1.32, 2.9, 5.2, 6.8], "r²SCAN+rVV10": [1.47, 1.47, 1.4, 3.9, 5.7], "optB88-vdW": [1.27, 1.27, 3.5, 5.7, 7.2], "RPBE": [0.69, 0.69, 9.6, 10.8, 11.5], "log10_prefactor": 16.8}, {"step": "2 H* → H2*", "times": "2", "values": "as above"}, {"step": "H2* → H2(g)", "times": "2", "values": "as above"}]}]}, "competing_reactions": {"fastest_steps_of_each_reactant_and_ligand": {"CoH(PF3)4*": [{"step": "CoH(PF3)4* → CoH(PF3)4(g)", "rev-vdW-DF2": [0.72, 0.72, 10.2, 11.4, 12.3], "r²SCAN+rVV10": [0.84, 0.84, 8.9, 10.4, 11.4], "optB88-vdW": [0.95, 0.95, 7.7, 9.4, 10.5], "RPBE": [-0.58, 0.0, 13.0, 13.1, 13.1], "log10_prefactor": 17.7}, {"step": "CoH(PF3)4* → Co(PF3)4* + H*", "values": "as above"}, {"step": "CoH(PF3)4* + H* → Co(PF3)4* + H2*", "rev-vdW-DF2": [-0.31, 0.33, 9.9, 10.6, 11.0], "r²SCAN+rVV10": [-0.45, 0.44, 8.8, 9.6, 10.3], "optB88-vdW": [-0.32, 0.33, 10.0, 10.6, 11.1], "RPBE": [-0.18, 0.11, 12.3, 12.5, 12.7], "bonds_at_the_saddle": "Co–H 2.03 Å, H–H 0.94 Å", "log10_prefactor": 13.5}], "SiH3CH3*": [{"step": "SiH3CH3* → SiH2CH3* + H*, with no saddle by assumption", "values": "as above"}, {"step": "SiH3CH3* → SiH2CH3* + H*", "rev-vdW-DF2": [-0.27, 0.2, 11.6, 11.9, 12.1], "r²SCAN+rVV10": [-0.32, 0.23, 11.3, 11.7, 12.0], "optB88-vdW": [-0.18, 0.23, 11.3, 11.6, 11.9], "RPBE": [-0.16, 0.22, 11.3, 11.7, 12.0], "bonds_at_the_saddle": "Si–H 2.55 Å", "log10_prefactor": 13.7}, {"step": "SiH3CH3* → SiH3CH3(g)", "rev-vdW-DF2": [1.22, 1.22, 3.9, 6.0, 7.5], "r²SCAN+rVV10": [1.47, 1.47, 1.2, 3.8, 5.6], "optB88-vdW": [1.11, 1.11, 5.0, 7.0, 8.3], "RPBE": [0.52, 0.52, 11.3, 12.2, 12.7], "log10_prefactor": 16.7}], "PF3*": [{"step": "PF3* → PF2* + F*", "rev-vdW-DF2": [0.28, 0.8, 4.3, 5.8, 6.8], "r²SCAN+rVV10": [0.3, 0.9, 3.3, 4.9, 6.1], "optB88-vdW": [0.25, 0.81, 4.2, 5.7, 6.7], "RPBE": [0.31, 0.91, 3.2, 4.8, 6.0], "bonds_at_the_saddle": "F–P 2.08 Å", "log10_prefactor": 12.8}, {"step": "PF3* → PF3(g)", "values": "as above"}]}, "the_precursor_alone": {"about": "One dose and purge of the precursor on the clean face at 400 °C, in rev-vdW-DF2's simulation.", "gases_given_off_less_taken_up_per_nm2": {"SiF4(g)": 3.2, "CoH(PF3)4(g)": -1.4, "SiHF3(g)": 0.94, "H2(g)": 0.21, "PF3(g)": 0.16, "SiF2(g)": 0.025}, "left_on_each_nm2": {"P*": 5.3, "Co*": 0.12, "SiF3*": 0.074}, "one_of_its_routes": "13/2 CoSi(s) + CoH(PF3)4(g) → 13/4 Co2Si(s) + Co(s) + 9/4 SiF4(g) + SiHF3(g) + 4 P*", "steps": [{"step": "CoH(PF3)4(g) → CoH(PF3)4*", "values": "as above"}, {"step": "CoH(PF3)4* → Co(PF3)4* + H*", "values": "as above"}, {"step": "Co(PF3)4* → Co(PF3)3* + PF3*", "values": "as above"}, {"step": "Co(PF3)3* → Co(PF3)2* + PF3*", "values": "as above"}, {"step": "Co(PF3)2* → Co(PF3)* + PF3*", "values": "as above"}, {"step": "Co(PF3)* → Co* + PF3*", "values": "as above"}, {"step": "PF3* → PF2* + F*", "times": "4", "values": "as above"}, {"step": "PF2* → PF* + F*", "times": "4", "rev-vdW-DF2": [-0.38, 0.36, 9.6, 10.2, 10.7], "r²SCAN+rVV10": [-0.29, 0.58, 7.2, 8.3, 9.0], "optB88-vdW": [-0.45, 0.33, 10.0, 10.6, 11.0], "RPBE": [-0.38, 0.39, 9.3, 10.0, 10.5], "bonds_at_the_saddle": "F–P 1.79 Å", "log10_prefactor": 13.4}, {"step": "PF* → F* + P*", "times": "4", "rev-vdW-DF2": [-1.05, 0.22, 10.3, 10.7, 10.9], "r²SCAN+rVV10": [-1.24, 0.23, 10.2, 10.6, 10.9], "optB88-vdW": [-1.0, 0.31, 9.3, 9.9, 10.3], "RPBE": [-0.99, 0.31, 9.3, 9.9, 10.3], "bonds_at_the_saddle": "F–P 1.81 Å", "log10_prefactor": 12.6}, {"step": "Co* → Co(s)", "values": "as above"}, {"step": "2 CoSi(s) → Co2Si(s) + Si*", "times": "13/4", "reaction_energy_eV": {"rev-vdW-DF2": 0.94, "r²SCAN+rVV10": 0.9, "optB88-vdW": 0.84, "RPBE": 0.96}}, {"step": "Si* + F* → SiF*", "times": "13/4", "rev-vdW-DF2": [-0.09, 0.63, 6.1, 7.2, 8.0], "r²SCAN+rVV10": [-0.15, 0.86, 3.6, 5.2, 6.3], "optB88-vdW": [-0.06, 0.61, 6.3, 7.4, 8.2], "RPBE": [-0.08, 0.68, 5.5, 6.8, 7.7], "bonds_at_the_saddle": "F–Si 1.86 Å", "log10_prefactor": 12.8}, {"step": "SiF* + F* → SiF2*", "times": "13/4", "rev-vdW-DF2": [-0.56, 0.15, 10.8, 11.0, 11.2], "r²SCAN+rVV10": [-0.45, 0.19, 10.3, 10.7, 10.9], "optB88-vdW": [-0.65, 0.16, 10.7, 11.0, 11.2], "RPBE": [-0.63, 0.24, 9.8, 10.3, 10.6], "bonds_at_the_saddle": "Si–F 2.15 Å", "log10_prefactor": 12.4}, {"step": "SiF2* + F* → SiF3*", "times": "13/4", "rev-vdW-DF2": [-0.52, 10.5, 10.8, 11.0], "r²SCAN+rVV10": [-0.57, 0.13, 10.6, 10.9, 11.0], "optB88-vdW": [-0.56, 10.5, 10.8, 11.0], "RPBE": [-0.53, 0.27, 9.1, 9.6, 9.9], "bonds_at_the_saddle": "F–Si 2.22 Å", "log10_prefactor": 12.0}, {"step": "SiF3* + H* → SiHF3*", "rev-vdW-DF2": [0.02, 0.21, 11.1, 11.5, 11.7], "r²SCAN+rVV10": [-0.07, 0.16, 11.6, 11.9, 12.1], "optB88-vdW": [0.06, 0.27, 10.4, 10.9, 11.3], "RPBE": [0.04, 0.22, 10.9, 11.3, 11.6], "bonds_at_the_saddle": "Si–H 2.23 Å", "log10_prefactor": 13.3}, {"step": "SiHF3* → SiHF3(g)", "rev-vdW-DF2": [1.18, 1.18, 4.1, 6.2, 7.6], "r²SCAN+rVV10": [1.43, 1.43, 1.4, 3.9, 5.7], "optB88-vdW": [1.15, 1.15, 4.4, 6.4, 7.8], "RPBE": [0.6, 0.6, 10.2, 11.2, 11.9], "log10_prefactor": 16.5}, {"step": "SiF3* + F* → SiF4*", "times": "9/4", "note": "Its top is the highest of several saddles.", "rev-vdW-DF2": [0.64, -3.5, -0.7, 1.2], "r²SCAN+rVV10": [0.64, 1.57, -4.3, -1.4, 0.6], "optB88-vdW": [0.64, 1.51, -3.6, -0.8, 1.1], "RPBE": [0.45, 1.61, -4.8, -1.8, 0.3], "bonds_at_the_saddle": "F–Si 2.25 Å", "log10_prefactor": 12.4}, {"step": "SiF4* → SiF4(g)", "times": "9/4", "rev-vdW-DF2": [0.23, 0.23, 12.8, 13.1, 13.1], "r²SCAN+rVV10": [0.33, 0.33, 11.9, 12.2, 12.5], "optB88-vdW": [0.31, 0.31, 12.0, 12.4, 12.6], "RPBE": [-0.11, 0.0, 13.0, 13.1, 13.1], "log10_prefactor": 15.1}]}, "by_thermodynamics": {"about": "Each reactant's most favourable overall reaction by itself or with the film, whatever its rate, among the calculated solids and this network's gases, by rev-vdW-DF2's free energy at 300 °C.", "CoH(PF3)4": {"reaction": "3 CoSi(s) + CoH(PF3)4(g) → 4 CoP(s) + 3 SiF4(g) + 1/2 H2(g)", "electronic energy, and free energy at 200, 300 and 400 °C with each gas at 1 bar, in eV": {"rev-vdW-DF2": [-9.28, -10.98, -11.29, -11.61], "r²SCAN+rVV10": [-9.38, -11.08, -11.4, -11.71], "optB88-vdW": [-9.64, -11.34, -11.66, -11.97], "RPBE": [-8.66, -10.36, -10.67, -10.99]}, "agreement": "The functionals agree on the sign at 300 °C, where they differ by up to 0.99 eV, or 9% of its mean size."}, "SiH3CH3": {"reaction": "SiH3CH3(g) → SiC(s) + 3 H2(g)", "electronic energy, and free energy at 200, 300 and 400 °C with each gas at 1 bar, in eV": {"rev-vdW-DF2": [-0.01, -1.2, -1.38, -1.57], "r²SCAN+rVV10": [0.08, -1.11, -1.29, -1.48], "optB88-vdW": [0.03, -1.17, -1.35, -1.53], "RPBE": [0.6, -0.59, -0.77, -0.96]}, "agreement": "The functionals agree on the sign at 300 °C, where they differ by up to 0.61 eV, or 51% of its mean size."}}, "decomposition_in_the_gas": {"method": "Single points in Gaussian bases in our DFT code, on PBE0-D3(BJ) structures, for the single steps that a search with the learned potential OrbMol-v2 found likeliest. Saddles have transition-state theory's rates, and bonds that break without one a ceiling, from rejoining at every collision. The rates are for 10 Pa of the vapour in 100 Pa of N2, and are forward ones alone, so less is lost where the products rejoin. Surfaces, chains and routes of several steps aren't counted, and can be far faster. Against 5 measured rates of silanes' and aluminium alkyls' eliminations at high pressure, the rates were off by a mean factor of 18.1 in ωB97M-V, 19.8 in PBE0-D3(BJ) and 86.0 in r²SCAN-D4. As free-energy barriers, in ωB97M-V, 8 differences between them of over 0.2 eV (0.68 on average) were 29% off, and 100% had the right sign. So ωB97M-V missed our pass mark (tenfold, with differences under 50% off and 85% right in sign). No transition metal's rate was checked, nor the slowing at low pressure. These rates aren't in the simulation.", "CoH(PF3)4": {"fastest_at_400_°C": "CoH(PF3)4 → CoH(PF3)3 + PF3", "log10 of a ceiling on the calculated channels' forward rate per second at 200, 300 and 400 °C": {"ωB97M-V": [-0.3, 3.3, 5.7], "PBE0-D3(BJ)": [-1.5, 2.3, 5.0], "r²SCAN-D4": [-3.6, 0.6, 3.5], "ωB97M(2)": [-6.0, -1.4, 1.8], "CCSD(T)": [-2.4, 1.6, 4.3]}}, "SiH3CH3": {"fastest_at_400_°C": "SiH3CH3 → SiHCH3 + H2", "doubts": ["This molecule is one of the check's. At 915 °C and high pressure, ωB97M-V's rate for single molecules is 1.8 times too slow."], "log10 of the calculated channels' forward rate per second at 200, 300 and 400 °C": {"ωB97M-V": [-14.1, -9.2, -5.7], "PBE0-D3(BJ)": [-12.9, -8.2, -4.9], "r²SCAN-D4": [-12.6, -7.9, -4.7], "ωB97M(2)": [-15.1, -10.0, -6.4], "CCSD(T)": [-14.6, -9.5, -6.0]}}}}, "simulated_growth": {"about": "Simulated every 25 °C. Growth is the metal's atoms a nm² in the last cycle, and counts from 0.15. It's unlimited, as in chemical vapour deposition, if it's over 30 or if a dose of the precursor by itself still deposits over a quarter as much after 200 to 1,900 s of it, on the shared steps, which lack any traps or routes that this cycle's add. That deposit may then still be changing, by tenfold or more. What one reactant deposits otherwise is named at about that share, and etching is a net loss of the metal. Such rates assume an endless supply of gas. Self-limited growth needn't be saturated, since the cycle may clear the residues that stop a reactant by itself. A window is where growth is self-limited, the metal's share of the deposit is within 9 at.% of the film's, the precursor doesn't go on depositing with its residues, and no foreign solid is named. One is named only if it's favoured at the end of every dose (in unlimited growth, of the precursor's), among the elements and the incomplete set of compounds, nearly all binary, that were calculated. The face also has to hold over one atom a nm² of each of its foreign elements, even if only in whole ligands, so a solid may be favoured within a window too. Of several, the one that gains most for each of its atoms is named, though another may be more stable. All four functionals put every checked deposition from a halide, a carbonyl or RuO4 too far uphill, by about half of its enthalpy's mean size, so a lack of growth, or etching, may be false even where they agree.", "doubt": "Any metal from the precursor by itself grows at this compound face's rates, though it would soon cover the face, so such growth may be false.", "rev-vdW-DF2": {"°C": [100, 150, 200, 250, 300, 350, 400], "Co in a cycle": [0, 0, 0, 0, 0, 0, 0], "Si in a cycle": [0, 0, 0, 0, 0, 0, 0], "Co from the precursor alone": [0, 0, 0.0088, 0.016, 0, 0, 0], "at_400_°C_where_the_cycles_give_no_growth": {"left_on_each_nm2": {"Si*": 15, "P*": 5.3, "C2*": 1.6}, "most_limiting_step": "CoH(PF3)4* → Co(PF3)4* + H*, in the dose and purge of CoH(PF3)4. Its barrier on the bare face is 0.28 eV. Made ten times faster both ways, it raises the growth a few cycles later from 0.00013 to 0.0011, the most of 26 tried that pile up no residue. Over the last 20 of 200 more cycles the mean growth is 0.00061 with that haste, and 0.00012 without."}}, "r²SCAN+rVV10": {"°C": [100, 150, 200, 250, 300, 350, 400], "Co in a cycle": [0, 0, 0, 0, 0, 0, 0], "Si in a cycle": [0, 0, 0, 0, 0, 0, 0], "Co from the precursor alone": [0, 0, 0, 0, 0, 0, 0], "at_400_°C_where_the_cycles_give_no_growth": {"left_on_each_nm2": {"Si*": 15, "P*": 5.2, "C2*": 1.7}, "most_limiting_step": "CoH(PF3)4* → CoH(PF3)3* + PF3*, in the dose and purge of CoH(PF3)4. Its barrier on the bare face is 0.42 eV. Made ten times faster both ways, it raises the growth a few cycles later from 3.3e-05 to 0.0003, the most of 27 tried that pile up no residue. Over the last 20 of 200 more cycles the mean growth is 0.0003 with that haste, and 3.3e-05 without."}}, "optB88-vdW": {"°C": [100, 150, 200, 250, 300, 350, 400], "Co in a cycle": [0, 0, 0, 0.0053, 0.011, 0.018, 0.026], "Si in a cycle": [0, 0, 0, 0.011, 0.023, 0.036, 0.051], "Co from the precursor alone": [0.0092, 0.027, 0.037, 0.02, 0.01, 0.015, 0.022], "the same if its residues can form solids": [0.007, 0.011, 0.021, 0, 0, 0.018, 0.051], "still_changing_in_the_last_cycle": "325 to 650 °C", "at_400_°C_where_the_cycles_give_no_growth": {"left_on_each_nm2": {"Si*": 14, "P*": 6.5, "C2*": 0.47}, "most_limiting_step": "CoH(PF3)4* → Co(PF3)4* + H*, in the dose and purge of CoH(PF3)4. Its barrier on the bare face is 0.26 eV. Made ten times faster both ways, it raises the growth a few cycles later from 0.025 to 0.18, the most of 26 tried that pile up no residue. Over the last 20 of 200 more cycles the mean growth is 0.032 with that haste, and 0.013 without."}}, "RPBE": {"°C": [100, 150, 200, 250, 300, 350, 400], "Co in a cycle": [0, 0, 0, 0, 0, 0, 0], "Si in a cycle": [0, 0, 0, 0, 0, 0, 0], "Co from the precursor alone": [0, 0, 0, 0, 0, 0, 0], "at_400_°C_where_the_cycles_give_no_growth": {"left_on_each_nm2": {"Si*": 14, "C2*": 0.2}, "most_limiting_step": "CoH(PF3)4* → Co(PF3)4* + H*, in the dose and purge of CoH(PF3)4. Its barrier on the bare face is 0.27 eV. Made ten times faster both ways, it raises the growth a few cycles later from 1.6e-06 to 1.4e-05, the most of 27 tried that pile up no residue. Over the last 20 of 200 more cycles the mean growth is 1.4e-05 with that haste, and 1.6e-06 without."}}, "rev-vdW-DF2, if every adsorbate crowds every other": {"50 to 75 °C": "no growth of CoSi, with solid C favoured", "100 to 575 °C": "no growth of CoSi, with solid SiP favoured", "600 to 650 °C": "no growth of CoSi, with solid SiP favoured; the precursor by itself deposits more if its residues can form Co2P"}}, "one_simulated_cycle": {"about": "Cycle 100 of rev-vdW-DF2's simulation at 400 °C, on each nm². Only the largest amounts are given.", "doses": [{"dose": "CoH(PF3)4", "gases_given_off_less_taken_up": {}, "left_after_its_purge": {"Si*": 15, "P*": 5.3, "C2*": 1.6}, "change_in_solids": {}}, {"dose": "SiH3CH3", "gases_given_off_less_taken_up": {}, "left_after_its_purge": {"Si*": 15, "P*": 5.3, "C2*": 1.6}, "change_in_solids": {}}]}, "simulated_window_up_to_400_°C": {"rev-vdW-DF2": "none", "r²SCAN+rVV10": "none", "optB88-vdW": "none", "RPBE": "none", "agreement": "No functional has one.", "rev-vdW-DF2, if every adsorbate crowds every other": "none"}}